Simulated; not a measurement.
{"material": "amorphous Sc₀.₇Zn₀.₃O₁.₃₅ on monolayer WS₂", "family": "amorphous insulators on monolayer channels", "design": {"channel": "WS2", "host": "Sc", "guest": "Zn", "share": 0.3, "nitrogen": 0}, "what": "one cell of amorphous Sc₀.₇Zn₀.₃O₁.₃₅", "formula": "Sc34Zn15O66", "method": "Quenched from the melt with the learned potential PET-MAD, which also gave the vibrations, and relaxed with its cell in r²SCAN (our DFT code). The gap with vibrations is from one snapshot, so its difference from the gap at rest is noisy. A gap is at Γ. It passes over one filled level for every 20 anions, and up to as many empty ones that are spread over fewer than ten atoms. Our DFT code is version 0.2.0, and VASP is version 6.6.1, in our patched build r10. PET-MAD gives forces in two ways, as the gradient of its energy and by a quicker direct prediction, which needn't agree with it. This cell was quenched with the gradient, and the glasses in the method's own check against measurements with the direct forces. The optical permittivity is from r²SCAN in VASP.", "check_against_measurements": {"summary": "This method failed its check, against 20 barriers for holes by photoemission on MoS₂ and WS₂ of one or more layers. A change of insulator was 1.31 eV off (root mean square), where 0.5 was allowed and predicting no change gives 1.28. The values were 1.0 eV off, and the worst, one each of TiO₂ and ZnO, 2.5 eV. Three changes of channel on silica were 0.95 eV off, against 0.57. Six conduction edges by internal photoemission were from 0.4 eV too low to 1.4 eV too high. These figures are from before hydrogen was tethered to the anions in the melt. The channel's gap, which the barrier for electrons subtracts, is unchecked, as are the density, the permittivity and the bonds.", "properties": {}}, "caveats": ["By our own rule, a cell is partly crystallised if its cations' strongest Bragg peak is over half a perfect crystal's. Glassy ones have 0.15 to 0.4 of it, and some lie between.", "The hybrid's gaps of these glasses can miss those of real films by about 2 eV either way. Silica's is 9.9 eV against a measured 8.9 (Afanas'ev and Stesmans, 2000)."], "quench_ps": 13.8, "partly_crystallised": false, "density_g_cm3": 3.96, "optical_permittivity_zz": 3.944, "gap_ev": {"r2scan": 3.721, "hse06": 4.842, "dielectric_dependent_pbe0": 5.616, "dielectric_dependent_pbe0_with_vibrations": 5.314}, "cations": {"Sc": {"anions_around": 5.471, "median_bond_angstrom": 2.085}, "Zn": {"anions_around": 3.933, "median_bond_angstrom": 1.964}}, "largest_force_left_ev_angstrom": 0.065, "structure_from_learned_potential": {"lattice_angstrom": [[11.457, 0.0, 0.0], [0.0, 11.457, 0.0], [0.0, 0.0, 11.457]], "sites_fractional": [["O", 0.6546, 0.0456, 0.1427], ["O", 0.8629, 0.5536, 0.33], ["O", 0.3349, 0.3107, 0.2593], ["O", 0.8287, 0.5649, 0.0585], ["Sc", 0.4225, 0.6625, 0.6305], ["O", 0.4695, 0.9511, 0.9074], ["O", 0.6053, 0.7385, 0.9866], ["Sc", 0.1589, 0.3456, 0.2742], ["Sc", 0.0648, 0.8259, 0.8362], ["Sc", 0.7063, 0.6127, 0.4155], ["O", 0.0287, 0.1758, 0.9521], ["Sc", 0.758, 0.4665, 0.9254], ["Sc", 0.8347, 0.9658, 0.1132], ["Zn", 0.6731, 0.3375, 0.4631], ["Sc", 0.5386, 0.674, 0.1303], ["O", 0.2918, 0.4239, 0.8983], ["Sc", 0.4706, 0.4391, 0.2801], ["Zn", 0.6903, 0.5208, 0.6802], ["Sc", 0.7656, 0.7509, 0.8996], ["Sc", 0.9875, 0.9369, 0.599], ["O", 0.4644, 0.3125, 0.7591], ["O", 0.7455, 0.5992, 0.8164], ["O", 0.869, 0.1688, 0.7843], ["O", 0.7682, 0.943, 0.9502], ["Sc", 0.4115, 0.9563, 0.4835], ["Sc", 0.0613, 0.1292, 0.1247], ["O", 0.981, 0.9666, 0.7812], ["O", 0.0222, 0.9164, 0.4239], ["O", 0.5744, 0.4446, 0.9586], ["O", 0.0814, 0.4026, 0.4242], ["O", 0.7428, 0.4877, 0.5251], ["Sc", 0.1574, 0.4069, 0.5912], ["O", 0.8213, 0.9788, 0.5897], ["Zn", 0.4554, 0.1883, 0.2874], ["Zn", 0.1005, 0.0852, 0.4259], ["O", 0.7291, 0.3708, 0.7643], ["Zn", 0.01, 0.6433, 0.594], ["Sc", 0.305, 0.0186, 0.9415], ["O", 0.3471, 0.7846, 0.4994], ["O", 0.5197, 0.5194, 0.676], ["O", 0.9794, 0.4842, 0.6157], ["O", 0.0924, 0.0816, 0.6012], ["O", 0.1408, 0.5162, 0.2091], ["O", 0.7556, 0.8255, 0.7462], ["Sc", 0.9959, 0.6327, 0.0467], ["Zn", 0.0307, 0.5811, 0.3135], ["O", 0.4497, 0.0302, 0.3146], ["O", 0.873, 0.1417, 0.1266], ["O", 0.4157, 0.1999, 0.9946], ["O", 0.6229, 0.5509, 0.2426], ["Zn", 0.4887, 0.773, 0.8695], ["Zn", 0.496, 0.9726, 0.7365], ["Sc", 0.4271, 0.3773, 0.5865], ["Zn", 0.2975, 0.2355, 0.1035], ["O", 0.6617, 0.179, 0.923], ["Zn", 0.1067, 0.8369, 0.1416], ["O", 0.3779, 0.6471, 0.8192], ["O", 0.0641, 0.6872, 0.4373], ["O", 0.2467, 0.9906, 0.4191], ["O", 0.9124, 0.3743, 0.9049], ["Sc", 0.4573, 0.4795, 0.8369], ["Sc", 0.5707, 0.2851, 0.0282], ["O", 0.1681, 0.7087, 0.0481], ["Sc", 0.8994, 0.3371, 0.7123], ["O", 0.3826, 0.6103, 0.0715], ["O", 0.7998, 0.7443, 0.4801], ["O", 0.7844, 0.3395, 0.3248], ["O", 0.2798, 0.2826, 0.5688], ["O", 0.8579, 0.2745, 0.5543], ["O", 0.5628, 0.2868, 0.2062], ["O", 0.2345, 0.8113, 0.2609], ["Zn", 0.3333, 0.2639, 0.8525], ["O", 0.0882, 0.5372, 0.927], ["Sc", 0.911, 0.7974, 0.3491], ["Sc", 0.0555, 0.1308, 0.7853], ["Sc", 0.6746, 0.8185, 0.5913], ["Sc", 0.8493, 0.2187, 0.9607], ["O", 0.3831, 0.5866, 0.3073], ["O", 0.2403, 0.131, 0.817], ["Sc", 0.2605, 0.6431, 0.1962], ["Sc", 0.7744, 0.4714, 0.1972], ["O", 0.063, 0.7836, 0.6624], ["Sc", 0.9029, 0.4079, 0.4578], ["O", 0.0095, 0.9624, 0.1203], ["Sc", 0.6968, 0.0891, 0.5321], ["O", 0.3912, 0.0375, 0.6274], ["O", 0.9868, 0.7232, 0.2063], ["O", 0.6007, 0.2351, 0.5727], ["Sc", 0.6235, 0.2325, 0.7488], ["Zn", 0.2937, 0.982, 0.2508], ["O", 0.5113, 0.3987, 0.4338], ["Sc", 0.0931, 0.3646, 0.9245], ["O", 0.0906, 0.1813, 0.2933], ["O", 0.21, 0.8919, 0.891], ["Zn", 0.4574, 0.7182, 0.3804], ["O", 0.0828, 0.3103, 0.7448], ["O", 0.53, 0.7987, 0.2504], ["Zn", 0.2563, 0.1313, 0.6347], ["O", 0.9406, 0.7548, 0.9384], ["Sc", 0.6235, 0.9534, 0.2921], ["O", 0.5953, 0.9405, 0.4855], ["O", 0.7491, 0.3346, 0.0758], ["O", 0.7855, 0.8779, 0.2574], ["Sc", 0.2546, 0.5985, 0.9393], ["Sc", 0.1818, 0.8182, 0.4303], ["Sc", 0.7337, 0.2028, 0.2231], ["O", 0.5158, 0.8039, 0.6989], ["O", 0.6985, 0.1077, 0.3614], ["O", 0.5698, 0.6819, 0.5058], ["Zn", 0.6089, 0.0166, 0.9815], ["O", 0.2447, 0.0603, 0.1101], ["O", 0.1433, 0.3035, 0.0952], ["O", 0.6418, 0.0567, 0.7153], ["O", 0.3002, 0.5121, 0.6012], ["Sc", 0.7978, 0.9959, 0.7776]]}, "structure_after_r2scan": {"lattice_angstrom": [[11.289, -0.242, -0.16], [-0.242, 11.554, 0.065], [-0.16, 0.065, 11.47]], "sites_fractional": [["O", 0.6551, 0.0474, 0.144], ["O", 0.8573, 0.5579, 0.3318], ["O", 0.3324, 0.3136, 0.2582], ["O", 0.8294, 0.5583, 0.0614], ["Sc", 0.4229, 0.6657, 0.6292], ["O", 0.4691, 0.9516, 0.9062], ["O", 0.6079, 0.7395, 0.985], ["Sc", 0.1547, 0.3464, 0.2725], ["Sc", 0.0626, 0.8251, 0.8404], ["Sc", 0.7018, 0.6128, 0.4186], ["O", 0.0317, 0.1737, 0.95], ["Sc", 0.7623, 0.4598, 0.9254], ["Sc", 0.8334, 0.9649, 0.1168], ["Zn", 0.659, 0.34, 0.4543], ["Sc", 0.5432, 0.6815, 0.132], ["O", 0.2922, 0.4209, 0.8988], ["Sc", 0.4603, 0.4505, 0.2744], ["Zn", 0.6921, 0.518, 0.6799], ["Sc", 0.7678, 0.7456, 0.8992], ["Sc", 0.9865, 0.9293, 0.5984], ["O", 0.4601, 0.3159, 0.7523], ["O", 0.7503, 0.5945, 0.8184], ["O", 0.8696, 0.1662, 0.7821], ["O", 0.7707, 0.9471, 0.9504], ["Sc", 0.4172, 0.9636, 0.4865], ["Sc", 0.0645, 0.127, 0.1237], ["O", 0.983, 0.9647, 0.7799], ["O", 0.0216, 0.911, 0.4233], ["O", 0.5773, 0.4405, 0.9575], ["O", 0.073, 0.4085, 0.4185], ["O", 0.739, 0.4846, 0.5247], ["Sc", 0.152, 0.4055, 0.5901], ["O", 0.821, 0.9754, 0.5903], ["Zn", 0.4553, 0.1989, 0.2949], ["Zn", 0.0998, 0.081, 0.4231], ["O", 0.7265, 0.3669, 0.7602], ["Zn", 0.0068, 0.6411, 0.5951], ["Sc", 0.3094, 0.0244, 0.9447], ["O", 0.3479, 0.7898, 0.5], ["O", 0.5198, 0.5246, 0.6751], ["O", 0.9767, 0.48, 0.6151], ["O", 0.09, 0.0792, 0.598], ["O", 0.1298, 0.5168, 0.2023], ["O", 0.7563, 0.823, 0.7476], ["Sc", 0.0013, 0.6244, 0.0536], ["Zn", 0.0336, 0.5751, 0.3211], ["O", 0.4554, 0.0404, 0.3177], ["O", 0.8776, 0.1403, 0.1261], ["O", 0.4112, 0.2018, 0.9921], ["O", 0.6185, 0.5575, 0.244], ["Zn", 0.4896, 0.7779, 0.8674], ["Zn", 0.4994, 0.9726, 0.736], ["Sc", 0.4206, 0.3848, 0.5829], ["Zn", 0.2988, 0.2397, 0.1033], ["O", 0.6581, 0.1793, 0.9196], ["Zn", 0.1104, 0.8375, 0.1295], ["O", 0.3808, 0.6442, 0.8239], ["O", 0.0656, 0.6855, 0.4414], ["O", 0.2484, 0.9935, 0.4184], ["O", 0.9136, 0.3691, 0.902], ["Sc", 0.459, 0.48, 0.8346], ["Sc", 0.5724, 0.2824, 0.0289], ["O", 0.1763, 0.7078, 0.0471], ["Sc", 0.8975, 0.3334, 0.7132], ["O", 0.3855, 0.6001, 0.0871], ["O", 0.8035, 0.7434, 0.4833], ["O", 0.7797, 0.3411, 0.3259], ["O", 0.2711, 0.2847, 0.5624], ["O", 0.8503, 0.265, 0.5529], ["O", 0.5651, 0.2926, 0.2066], ["O", 0.239, 0.8156, 0.2586], ["Zn", 0.3301, 0.2656, 0.8485], ["O", 0.0909, 0.5328, 0.9329], ["Sc", 0.9117, 0.7885, 0.3442], ["Sc", 0.056, 0.1301, 0.782], ["Sc", 0.6792, 0.8239, 0.5864], ["Sc", 0.8499, 0.2132, 0.9591], ["O", 0.3693, 0.5847, 0.322], ["O", 0.2406, 0.1282, 0.8125], ["Sc", 0.2563, 0.6462, 0.2009], ["Sc", 0.7648, 0.471, 0.199], ["O", 0.057, 0.7797, 0.669], ["Sc", 0.895, 0.4075, 0.4581], ["O", 0.0097, 0.9595, 0.1252], ["Sc", 0.7218, 0.1078, 0.5328], ["O", 0.3929, 0.0421, 0.6295], ["O", 0.9957, 0.7198, 0.2074], ["O", 0.5977, 0.2308, 0.5648], ["Sc", 0.6147, 0.229, 0.7424], ["Zn", 0.2982, 0.9849, 0.2518], ["O", 0.5026, 0.4026, 0.429], ["Sc", 0.0973, 0.3622, 0.9247], ["O", 0.0893, 0.1825, 0.2938], ["O", 0.2063, 0.8969, 0.9049], ["Zn", 0.4518, 0.7236, 0.3813], ["O", 0.0832, 0.3105, 0.743], ["O", 0.5237, 0.8022, 0.2497], ["Zn", 0.2578, 0.1313, 0.6309], ["O", 0.9433, 0.751, 0.9461], ["Sc", 0.6257, 0.955, 0.2976], ["O", 0.5975, 0.9415, 0.4817], ["O", 0.7539, 0.3292, 0.0761], ["O", 0.7815, 0.8699, 0.2555], ["Sc", 0.2603, 0.5935, 0.9466], ["Sc", 0.1835, 0.8212, 0.425], ["Sc", 0.7403, 0.2005, 0.2217], ["O", 0.5151, 0.8074, 0.6977], ["O", 0.7196, 0.103, 0.3614], ["O", 0.5684, 0.6844, 0.5056], ["Zn", 0.6132, 0.0176, 0.9804], ["O", 0.2465, 0.0652, 0.1124], ["O", 0.1432, 0.305, 0.0961], ["O", 0.6475, 0.0586, 0.7102], ["O", 0.2966, 0.5124, 0.6043], ["Sc", 0.7999, 0.9926, 0.7775]]}, "run_times": ["r²SCAN and HSE06 on the channel in our DFT code, 2 runs (3 to 12 atoms): 22 to 28 s each on 16 vCPUs (AMD EPYC, Intel Xeon).", "melt and quench of the film with PET-MAD, 16 runs (139 atoms): 829 to 2,137 s each on 4 vCPUs (AMD EPYC, Intel Xeon).", "relaxation of the sheet on the film with PET-MAD and D3, 16 runs (175 atoms): 298 to 746 s each on 4 vCPUs (AMD EPYC, Intel Xeon).", "r²SCAN+rVV10 relaxation of the stack in our DFT code, 16 runs (175 atoms): 51 to 235 s each on 16 vCPUs (AMD EPYC, Intel Xeon).", "melt, quench and vibrations of the glass with PET-MAD, on its energy's gradient, 6 runs (115 atoms): 3,358 to 3,788 s each on 4 vCPUs (AMD EPYC).", "r²SCAN relaxation of the glass in our DFT code, 6 runs (115 atoms): 140 to 652 s each on 16 vCPUs (AMD EPYC, Intel Xeon).", "levels of the glass in our DFT code, once with HSE06 and twice with dielectric-dependent PBE0, 6 runs (115 atoms): 380 to 1,205 s each on 16 vCPUs (AMD EPYC, Intel Xeon)."]}